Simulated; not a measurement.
{"formula": "Mg3Ti2O7", "space_group": "Cmc2_1", "property": "lattice thermal conductivity", "of": {"temperature_K": 600}, "method": {"name": "the phonons' Boltzmann equation with three-phonon, four-phonon and isotope scattering, and wave-like tunnelling between branches, on forces from r²SCAN", "program": "The DFT code, phono3py 4.13 and FourPhonon 1.3, with our own scripts for the force constants", "known_error": "In our test of r²SCAN near 300 K on 7 crystals with such strongly damped phonons, it was typically a factor of 1.4 from the measured value, and mostly too low."}, "notes": ["The crystal is taken as perfectly ordered, and any mixing of its elements on one kind of site, as in a solid solution, would usually lower the conductivity, and greatly if their masses differ widely.", "The conductivity is a mean over directions, for the perfect lattice as it is at 0 K, whether or not that survives to this temperature.", "The force constants were fitted to the forces in 70 randomly displaced supercells, with Born charges found by perturbation theory with r²SCAN.", "The strongest bonds set the cubic forces' share, which says little of a loosely held atom.", "The carriers' medians are weighted by the heat that each mode carries, and that of the free path needn't be the product of the other two. These medians follow whichever modes still carry the heat, so more scattering can raise them.", "Branches are counted from the lowest at each wavevector.", "The phonons' mesh has 294 wavevectors, and a listed mode's share of the heat is that of all its equivalent wavevectors together. The modes nearest Γ also stand for the longer waves that the mesh misses, so their shares, and those of the lowest frequencies, depend on the mesh. The four-phonon rates are sampled at random, so the lifetime and share of a mode that is scattered mostly that way can be far off.", "Tunnelling between branches is in the conductivity, and is left out of the shares of the heat and of the medians.", "The grains' walls are taken to scatter every phonon. The values by axis within one grain have the bulk crystal's tunnelling.", "An element's sites are numbered in the order in which the structure lists them.", "Wavevectors q are in the reciprocal axes of the conventional cell.", "The remaining notes are on the crystal's structure and ground state.", "In a wide-gap oxide of Ti, V, Nb, Ta, Mo or W, the gap in r²SCAN is typically 0 to 15% below the measured edge of absorption, by our tests."], "caution": "Some of these results are doubtful; see the notes after them.", "structure": {"cell": {"a": 17.729, "b": 5.131, "c": 5.316}, "sites": [["Mg", "4a", 0, 0.2411, 0], ["Mg", "8b", 0.1945, 0.2566, 0.1171], ["Ti", "8b", 0.1061, 0.2579, 0.5587], ["O", "4a", 0, 0.1358, 0.6073], ["O", "8b", 0.0798, 0.422, 0.2179], ["O", "8b", 0.1324, 0.0626, 0.8476], ["O", "8b", 0.2062, 0.3721, 0.4913]], "relaxed_in": "r²SCAN", "starting_structure": "a calculated one from the Alexandria database"}, "values": {"conductivity_W_per_m_K": 2.7, "conductivity_by_axis_W_per_m_K": {"a": 2.6, "b": 2.8, "c": 2.5}, "isotopically_pure_conductivity_W_per_m_K": 2.7, "conductivity_in_100_nm_grains_W_per_m_K": 2.5, "conductivity_by_axis_within_one_100_nm_grain_W_per_m_K": {"a": 2.3, "b": 2.7, "c": 2.4}, "frequency_below_which_heat_is_carried_in_100_nm_grains_cm-1": {"50%": 90, "90%": 362}, "percent_of_heat_by_the_lowest_three_branches_in_100_nm_grains": 61, "lattice_thermal_diffusivity_mm2_per_s": 0.7, "isochoric_heat_capacity_MJ_per_m3_K": 3.79, "heat_carriers": {"median_free_path_nm": 7.0, "median_speed_km_per_s": 4.2, "median_lifetime_ps": 1.8, "percent_of_heat_capacity_that_carries_half_the_heat": 0.34}, "frequency_below_which_heat_is_carried_cm-1": {"50%": 82, "90%": 337}, "percent_of_heat_by_frequency_cm-1": {"0 to 50": 25, "50 to 100": 39, "100 to 150": 10, "150 to 200": 6, "200 to 250": 4, "250 to 300": 4, "300 to 350": 4, "350 to 400": 2, "400 to 450": 2, "450 to 500": 1, "over 500": 4}, "percent_of_heat_by_branch": {"1": 20, "2": 33, "3": 14, "4": 4, "5": 2, "6": 1, "7 to 72": 26}, "modes_that_carry_the_most_heat": [{"branch": 2, "at": "q = (1/3, 0, 0)", "equivalent_wavevectors": 2, "frequency_cm-1": 31, "speed_km_per_s": 4.9, "lifetime_ps": 22, "percent_of_heat": 6.5}, {"branch": 2, "at": "q = (0, 1/7, 0)", "equivalent_wavevectors": 2, "frequency_cm-1": 48, "speed_km_per_s": 5.0, "lifetime_ps": 11, "percent_of_heat": 5.7}, {"branch": 3, "at": "q = (1/3, 0, 0)", "equivalent_wavevectors": 2, "frequency_cm-1": 56, "speed_km_per_s": 8.7, "lifetime_ps": 5.5, "percent_of_heat": 4.9}, {"branch": 3, "at": "q = (0, 0, 1/7)", "equivalent_wavevectors": 2, "frequency_cm-1": 84, "speed_km_per_s": 8.7, "lifetime_ps": 2.8, "percent_of_heat": 4.2}, {"branch": 1, "at": "q = (1/3, 0, 0)", "equivalent_wavevectors": 2, "frequency_cm-1": 30, "speed_km_per_s": 4.7, "lifetime_ps": 15, "percent_of_heat": 3.9}, {"branch": 2, "at": "q = (1/3, 1/7, 1/7)", "equivalent_wavevectors": 8, "frequency_cm-1": 70, "speed_km_per_s": 4.4, "lifetime_ps": 2.7, "percent_of_heat": 2.9}, {"branch": 2, "at": "q = (0, 0, 1/7)", "equivalent_wavevectors": 2, "frequency_cm-1": 40, "speed_km_per_s": 4.2, "lifetime_ps": 8.0, "percent_of_heat": 2.8}, {"branch": 1, "at": "q = (0, 1/7, 1/7)", "equivalent_wavevectors": 4, "frequency_cm-1": 62, "speed_km_per_s": 4.4, "lifetime_ps": 4.0, "percent_of_heat": 2.5}], "heat_capacity_weighted_anharmonic_linewidth_percent_of_frequency": 7.3, "cubic_forces_at_classical_thermal_displacements_percent_of_harmonic": 20, "four_phonon_percent_of_heat_carrying_phonons_scattering": 18, "tunnelling_percent_of_conductivity": 54}, "ground_state": {"method": "r²SCAN", "program": "dft", "energy_above_hull_meV_per_atom": 72, "magnetic_order": "none"}, "notes_on_the_results": {"notes": ["The conductivity would be 11% higher without four-phonon scattering, and unchanged in the relaxation-time approximation.", "Our own correction for the longest sound waves, which phono3py's mesh samples poorly, gives 8% of the conductivity.", "Tunnelling isn't calculated again for the mean values without four-phonon scattering, with one isotope of each element and in grains, but is held at 1.4 W/(m K).", "By the fitted force constants, the lowest optical mode at Γ is 75 cm⁻¹, with 64% of its kinetic energy on O (37% on O3 and 21% on O2), 22% on Mg (12% on Mg1) and 14% on Ti; and the lowest mode of the waves that double the cell, at the zone-boundary point q = (1, 0, 0), is 69 cm⁻¹, with 53% of its kinetic energy on O (28% on O3 and 15% on O2), 24% on Ti and 23% on Mg (17% on Mg2).", "At 600 K its phonons are strongly damped. Heat then also shifts their frequencies, which is left out, and can change the value by a third or more.", "A separate calculation of its harmonic spectrum, by frozen waves, found no imaginary mode at its own wavevectors."]}, "run_times": {"this_property": ["Drawing of randomly displaced supercells: 4 s on 4 vCPUs (Intel Xeon).", "r²SCAN single point, 74 runs: from 9 s (72 atoms, 2×2×2 k-mesh) to 45 s (120 atoms, 2×2×2 k-mesh) on 16 vCPUs (AMD EPYC), summing to 22 min.", "r²SCAN DFPT permittivity and Born charges with their ground state (24 atoms, 36 k-points, further k-points of its own for the field's response): 28 s on 16 vCPUs (AMD EPYC).", "phono3py and FourPhonon, phonon Boltzmann transport with three-phonon scattering and randomly sampled four-phonon processes, after a fit of force constants to given forces (24 atoms, 294 three-phonon q-points): 7.7 min on 16 vCPUs (AMD EPYC).", "Together these used 8.2 vCPU-hours."]}}